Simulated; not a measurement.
{"formula": "LaPt3Si", "space_group": "I4mm", "property": "optical response and colour of a metal", "method": {"name": "r²SCAN", "program": "dft", "known_error": "In our tests on 21 metals, its reflectance near 633 nm missed the measured one by 4 percentage points in the median, but by 19 to 28 in copper, TiN and AuAl₂, and in an earlier test by 38 in VN."}, "notes": ["The spectrum is that of independent particles, without local fields or spin–orbit coupling. The free electrons' damping isn't calculated, but taken as 0.1 eV. The transitions between bands are smeared by 0.1 eV, and their lifetimes, which would smooth peaks and dips, are left out.", "A reflectance is a flat surface's at normal incidence, and the colour is that of its mirror reflection in daylight. They and ε are means over polarisations. The film is free-standing and has that mean ε, and the sunlight is AM1.5G. The sphere is far smaller than the wavelength, and a value for a range is a mean over photon energy.", "r²SCAN misplaces the f levels of La, so the transitions from or to them are unreliable.", "The lowest plasmon is taken as the first energy at which ε₁ rises through zero with an ε₂ under 2, or under 5 if that zero is sharp. The strongest peak of energy loss can lie far higher. Over 8 eV ε₁ often grazes zero, so the plasmon can be many eV wide, and another zero could have counted. Its energy hasn't been tested against measurement."], "structure": {"cell": {"a": 4.119, "c": 10.981}, "sites": [["La", "2a", 0, 0, 0], ["Pt", "2a", 0, 0, 0.4215], ["Pt", "4b", 0, 0.5, 0.2456], ["Si", "2a", 0, 0, 0.633]], "relaxed_in": "r²SCAN", "starting_structure": "a calculated one from the Alexandria database"}, "values": {"unscreened_plasma_energy_of_free_electrons_eV": 3.68, "least_unscreened_plasma_energy_over_polarisations_eV": 3.31, "polarisation_of_plasmon_and_onset": "along c", "lowest_plasmon_eV": 12.14, "interband_onset_eV": null, "reflectance_percent": {"450 nm": 46, "550 nm": 53, "633 nm": 50, "650 nm": 51}, "permittivity_at_633_nm": {"ε1": 1.4, "ε2": 18}, "interband_ε2": {"0.5 eV": 46, "0.75 eV": 37, "1 eV": 39, "1.25 eV": 39, "1.5 eV": 26, "2 eV": 18, "3 eV": 15, "5 eV": 6.9}, "colour_CIELAB": {"L*": 77, "a*": -4, "b*": 5, "C*": 6}, "sunlight_absorbed_by_an_opaque_piece_percent": 43, "daylight_through_a_10_nm_film_percent": 24, "width_of_hyperbolic_range_eV": 0.0, "absorption_of_a_small_sphere_in_water_um2_per_um3": {"400 to 700 nm": 15, "700 to 1350 nm": 5.4}, "mean_interband_ε2_from_800_to_2500_nm": 37}, "ground_state": {"method": "r²SCAN", "program": "dft", "energy_above_hull_meV_per_atom": 15, "magnetic_order": "none"}, "notes_on_the_results": {"notes": ["The free electrons' plasma energy is 3.68 eV (3.3 across c and 4.3 along c). The plasmon is given for light polarised along c, where the crystal conducts best. That polarisation's ε₁ first rises through zero at 1.71 eV, but with an ε₂ of 11 that is too damped to count as a plasmon. The lowest zero that is sharp, or has little loss, is the plasmon at 12.14 eV.", "For light polarised along c, the ε₂ of the transitions between bands is already over 1 at 0.3 eV, the lowest energy that is looked at, so no onset is given. A clear window, in which it stays under 1 just above the plasmon, is looked for only where the plasmon lies under 5 eV.", "At 633 nm, depending on the polarisation, it reflects 53% across c and 45% along c, a contrast of 8 points.", "The absorption of a small sphere of it in water has no strong, clear peak between 0.5 and 5 eV, but rises to 64 μm² per μm³ by 5 eV. The sphere's plasmon needs ε₁ near −3.5 and a small ε₂.", "From 2.17 eV to 3.95 eV, ε₁ is negative for one polarisation and positive for another, and that is the widest of several such stretches. But to count as hyperbolic it has to be larger in size than ε₂ in both, and no such range is 0.05 eV wide. Within that stretch it comes nearest at 2.63 eV, where ε is −3.3 + 15i across c and 2.5 + 11i along c.", "The remaining notes are on the crystal's structure and ground state.", "The crystal lies 15 meV per atom above another structure of this formula, one from the Materials Project in space group P4mm."]}, "run_times": {"this_property": ["r²SCAN single point with independent-particle optics (5 atoms, 800 k-points, 400-point k-mesh for the optics, 91 bands, k·p interpolation between the k-points): 46 s on 4 vCPUs (AMD EPYC)."]}}